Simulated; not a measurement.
{"formula": "Rb7DyFe6O2(PO4)8", "space_group": "P-1", "property": "orbital make-up of the electronic states", "method": {"name": "r²SCAN+U (U = 2.5 eV on Fe), with Löwdin's projections of the states", "program": "our DFT code", "known_error": "In our tests on eleven compounds of Cr to Ni, VASP's U, which acts on other orbitals than our DFT code's, gave the d states 1 to 9 points more of the valence edge, in one made the lowest empty state another band's, and moved the d states' centre up by up to 0.4 eV and the anion's p down by up to 0.6 in the five where those were compared, while another choice of orbitals often changes a share by 10 to 60% of itself."}, "notes": ["Our DFT code projects the states on free atoms' orbitals, made orthogonal by Löwdin's method, and our own script averages over energy, so counts and shares are approximate.", "A shell's centre is the mean energy of the middle 80% of its filled states, over all its element's atoms, and its marks are the means around their 10% and 90% points. Its count includes its share of the bonds, so a formally empty shell has one too.", "What a shell has below the lowest energy that is counted, as in the 2s bands of N, O and F, is left out, so its count can be short.", "Energies are from the valence-band top, and states are counted down to −12 eV, or −17 for Rb 4p. A shell may have gaps between its marks, so its centre is a mean and needn't be a level. Weight in a distant band can pull a mark far out, and the centre too.", "The U lowers the filled states of the shell that it acts on and raises the empty ones, so these figures depend on its size.", "The shares of the highest filled and the lowest empty state are means over any states that are degenerate with them. Those within 0.3 eV can differ, since a flatter band nearby can outweigh that state.", "The rest of the states lies in shells that aren't named, such as most elements' outer s, or in no orbital, as between the atoms. Most metals' empty p shells aren't projected on, so their neighbours' counts and shares take in part of that weight.", "The d shell of Dy is wide enough to take in part of the neighbours' states, so its weight in the filled states can be too high.", "These states are calculated without spin–orbit coupling, which would split Rb 4p.", "The remaining notes are on the crystal's structure and ground state.", "Dy is calculated as trivalent, with its 4f electrons held in the core, so their moment and levels are left out. Its PAW file is pslibrary's, regenerated with an added f projector that was set by agreement with VASP.", "In our tests on oxides, the gap in r²SCAN with a U missed measured ones by 0.5 eV on average, and was about as often too wide as too narrow.", "r²SCAN+U can choose the wrong magnetic order, or give one to a crystal that really has none."], "caution": "The crystal's structure or ground state is in some doubt; see the notes after the results.", "values": {"filled_shells": {"Rb 4p": {"electrons_per_atom": 6.0, "centre_eV": -9.29, "lower_mark_eV": -9.6, "upper_mark_eV": -9.0}, "Dy 5d": {"electrons_per_atom": 1.2, "centre_eV": -3.84, "lower_mark_eV": -7.2, "upper_mark_eV": -1.3}, "Fe 3d": {"electrons_per_atom": 5.6, "centre_eV": -5.62, "lower_mark_eV": -7.5, "upper_mark_eV": -1.8}, "P 3p": {"electrons_per_atom": 1.0, "centre_eV": -5.25, "lower_mark_eV": -6.9, "upper_mark_eV": -2.9}, "O 2p": {"electrons_per_atom": 5.1, "centre_eV": -2.97, "lower_mark_eV": -6.6, "upper_mark_eV": -0.8}}, "shares_within_0.3_eV_of_the_valence_band_top_percent": {"O 2p": 80, "Fe 3d": 17, "the rest": 3}, "shares_within_0.3_eV_of_the_conduction_band_bottom_percent": {"Fe 3d": 88, "O 2p": 10, "P 3p": 1, "the rest": 2}, "shares_of_the_highest_filled_state_percent": {"O 2p": 77, "Fe 3d": 20, "the rest": 3}, "shares_of_the_lowest_empty_state_percent": {"Fe 3d": 91, "O 2p": 7, "P 3p": 1, "the rest": 2}, "other_spins_edge_below_the_valence_band_top_eV": 0.08, "other_spins_edge_above_the_conduction_band_bottom_eV": 0.25, "top_and_bottom_have_opposite_spins": true}, "structure": {"cell": {"a": 9.269, "b": 9.917, "c": 10.02, "alpha": 91.77, "beta": 94.52, "gamma": 115.92}, "sites": [["Rb", "1a", 0, 0, 0], ["Rb", "2i", 0.1288, 0.9765, 0.3771], ["Rb", "2i", 0.1817, 0.44, 0.9041], ["Rb", "2i", 0.4234, 0.7894, 0.6566], ["Dy", "1g", 0, 0.5, 0.5], ["Fe", "2i", 0.3368, 0.0939, 0.7522], ["Fe", "2i", 0.344, 0.8923, 0.031], ["Fe", "2i", 0.3439, 0.4218, 0.278], ["P", "2i", 0.0595, 0.758, 0.7739], ["P", "2i", 0.2896, 0.3357, 0.5743], ["P", "2i", 0.3001, 0.7286, 0.3033], ["P", "2i", 0.4065, 0.2291, 0.0376], ["O", "2i", 0.0772, 0.6261, 0.706], ["O", "2i", 0.1154, 0.2638, 0.233], ["O", "2i", 0.1253, 0.7836, 0.9237], ["O", "2i", 0.1542, 0.9016, 0.699], ["O", "2i", 0.1612, 0.3931, 0.5521], ["O", "2i", 0.2005, 0.7032, 0.423], ["O", "2i", 0.2143, 0.1766, 0.6256], ["O", "2i", 0.2369, 0.8006, 0.1947], ["O", "2i", 0.2849, 0.578, 0.243], ["O", "2i", 0.313, 0.2138, 0.8978], ["O", "2i", 0.3193, 0.0829, 0.1078], ["O", "2i", 0.3536, 0.321, 0.4385], ["O", "2i", 0.3999, 0.3618, 0.1151], ["O", "2i", 0.415, 0.7329, 0.97], ["O", "2i", 0.4243, 0.4434, 0.6773], ["O", "2i", 0.4337, 0.0082, 0.8759], ["O", "2i", 0.4789, 0.8344, 0.3547]], "relaxed_in": "r²SCAN+U (U = 2.5 eV on Fe)", "starting_structure": "a calculated one from the Materials Project"}, "ground_state": {"method": "r²SCAN+U", "program": "our DFT code", "energy_above_hull_meV_per_atom": 0, "magnetic_order_without_4f_moments": "ferrimagnetic", "kind_of_order_is_decided_in_this_method": false}, "notes_on_the_results": {"notes": ["The highest energy at which Rb 4p holds most of the states is −9.07 eV, and the next band begins 0.20 eV above that.", "The remaining notes are on the crystal's structure and ground state.", "The magnetic order is undecided, since the lowest states are too close to rank with confidence."]}, "run_times": {"this_property": ["Our DFT code, r²SCAN+U single point with density of states (56 atoms, 3×3×3 k-mesh, 294-point k-mesh for the density of states, spin-polarised): 8.5 min on 16 vCPUs (AMD EPYC)."]}}